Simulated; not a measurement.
{"formula": "K3LiPtO4", "space_group": "C2/c", "property": "orbital make-up of the electronic states", "method": {"name": "r²SCAN, with Löwdin's projections of the states", "program": "our DFT code", "known_error": "In our tests on 61 crystals, our DFT code and VASP agreed within 0.05 eV on a centre and 1 point on a share nine times in ten, but another choice of orbitals often changes a share by 10 to 60% of itself, and typically moves a centre by 0.1 eV, or by 0.3 for an early metal's d and 0.7 for a metal's p."}, "notes": ["Our DFT code projects the states on free atoms' orbitals, made orthogonal by Löwdin's method, and our own script averages over energy, so counts and shares are approximate.", "A shell's centre is the mean energy of the middle 80% of its filled states, over all its element's atoms, and its marks are the means around their 10% and 90% points. Its count includes its share of the bonds, so a formally empty shell has one too.", "What a shell has below the lowest energy that is counted, as in the 2s bands of N, O and F, is left out, so its count can be short.", "Energies are from the valence-band top, and states are counted down to −12 eV, or −17 for K 3p. A shell may have gaps between its marks, so its centre is a mean and needn't be a level. Weight in a distant band can pull a mark far out, and the centre too.", "The shares of the highest filled and the lowest empty state are means over any states that are degenerate with them. Those within 0.3 eV can differ, since a flatter band nearby can outweigh that state.", "The rest of the states lies in shells that aren't named, such as most elements' outer s, or in no orbital, as between the atoms. Most metals' empty p shells aren't projected on, so their neighbours' counts and shares take in part of that weight.", "These states are calculated without spin–orbit coupling, which would split Pt 5d.", "The remaining notes are on the crystal's structure and ground state.", "The magnetic orders were compared without spin–orbit coupling, which is strong on Pt, and can change which is lowest.", "r²SCAN can choose the wrong magnetic order, or give one to a crystal that really has none."], "caution": "The crystal's structure or ground state is in some doubt; see the notes after the results.", "structure": {"cell": {"a": 10.662, "b": 9.626, "c": 5.852, "beta": 104.22}, "sites": [["K", "4e", 0, 0.092, 0.25], ["K", "8f", 0.1595, 0.4073, 0.4837], ["Li", "4e", 0, 0.7728, 0.25], ["Pt", "4c", 0.25, 0.25, 0], ["O", "8f", 0.0909, 0.3262, 0.0272], ["O", "8f", 0.1541, 0.139, 0.7258]], "relaxed_in": "r²SCAN", "starting_structure": "a calculated one from the Open Quantum Materials Database"}, "values": {"filled_shells": {"K 3p": {"electrons_per_atom": 5.9, "centre_eV": -13.36, "lower_mark_eV": -13.6, "upper_mark_eV": -13.1}, "Pt 5d": {"electrons_per_atom": 7.7, "centre_eV": -4.24, "lower_mark_eV": -6.4, "upper_mark_eV": -0.8}, "O 2p": {"electrons_per_atom": 5.1, "centre_eV": -2.69, "lower_mark_eV": -5.6, "upper_mark_eV": -0.8}}, "shares_within_0.3_eV_of_the_valence_band_top_percent": {"O 2p": 67, "Pt 5d": 28, "the rest": 4}, "shares_within_0.3_eV_of_the_conduction_band_bottom_percent": {"O 2p": 55, "Pt 5d": 41, "the rest": 5}, "shares_of_the_highest_filled_state_percent": {"O 2p": 67, "Pt 5d": 29, "the rest": 3}, "shares_of_the_lowest_empty_state_percent": {"O 2p": 57, "Pt 5d": 39, "the rest": 4}}, "ground_state": {"method": "r²SCAN", "program": "our DFT code", "energy_above_hull_meV_per_atom": 0, "magnetic_order": "antiferromagnetic"}, "notes_on_the_results": {"notes": ["The highest energy at which K 3p holds most of the states is −13.02 eV, and the next band begins 6.40 eV above that.", "The remaining notes are on the crystal's structure and ground state.", "Without a U, the gap in r²SCAN of a compound with moments on an open d shell can be several times too narrow."]}, "run_times": {"this_property": ["Our DFT code, r²SCAN single point with density of states (18 atoms, 80 k-points, 640-point k-mesh for the density of states, spin-polarised): 75 s on 16 vCPUs (AMD EPYC)."]}}